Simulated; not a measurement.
{"formula": "RbY(TeO3)2", "space_group": "Pnma", "property": "an insulator's band gap by Slater's half-occupation idea, a semilocal stand-in for GW", "method": {"name": "the DFT-1/2 method, starting from the crystal as relaxed in r²SCAN", "program": "VASP 6.6.1; Quantum ESPRESSO 7.5 for the free atoms' tabulated potentials", "run_in": "PBEsol-1/2", "in_general": "Ferreira, Marques and Teles's method (2008) adds to PBEsol the change in an atom's potential on losing half an electron, cut off to give the widest gap. It is self-consistent, without spin–orbit coupling. Against Tran and Blaha's measured gaps (2017), ours average 0.3 eV too wide for 32 semiconductors (at worst 1.0), and too narrow for five wide-gap oxides (0.5), seven wide-gap halides (1.0), and copper(I) oxide and halides (0.9). Quantum ESPRESSO's atomic code gives that change in the potential, and VASP the levels. Our own scripts trim the change, add it to the PAW data, choose the shells and radii, and find the band edges.", "caveats": ["Its base functional and its rule for d shells were kept here partly because the alternatives overshot measured gaps further, and this crystal may have been among those compared."]}, "structure": {"cell": {"a": 13.821, "b": 6.062, "c": 8.679}, "sites": [["Rb", "4c", 0.1338, 0.25, 0.0045], ["Y", "4c", 0.4073, 0.25, 0.7875], ["Te", "4c", 0.1954, 0.25, 0.506], ["Te", "4c", 0.4232, 0.25, 0.2165], ["O", "4c", 0.3273, 0.25, 0.5571], ["O", "4c", 0.4778, 0.25, 0.0203], ["O", "8d", 0.0081, 0.5143, 0.8003], ["O", "8d", 0.1985, 0.0131, 0.3691]], "relaxed_in": "r²SCAN", "starting_structure": "a measured one from the Crystallography Open Database"}, "values": {"band_gap_in_PBEsol-1/2_in_eV": 4.32, "excess_of_the_least_direct_gap_over_the_band_gap_in_PBEsol-1/2_in_eV": 0}, "notes_on_the_results": {"notes": ["Band gap in PBEsol-1/2, by VASP, on the structure that r²SCAN gave: 4.32 eV, direct, at Γ.", "In plain PBEsol, the valence top's projection on the atoms' orbitals is 78% O p and 13% Te p. Half an electron was taken from O 2p.", "The radius was scanned on a coarser k-mesh, where plain PBEsol gives a gap of 3.11 eV. With O 2p's potential cut off at 1.24, 1.45 and 1.70 Å, the gap is 4.14, 4.31 and 4.28 eV, so 1.53 Å was taken, at the peak of a curve through those.", "With the correction, Te 5p holds 17% of the top on that mesh, short of the quarter from which a shell is corrected. Correcting it too, with a quarter of an electron from each bonded shell, would give 3.82 eV there, in place of 4.32. With the correction, Te 5s holds 15% of the top on that mesh, short of the quarter from which a shell is corrected. Correcting it too would give 4.59 eV there, in place of 4.32. That threshold is only a convention, and a like crystal may fall on its other side.", "With the correction, the projection is 66% O p, 17% Te p and 15% Te s at the valence top, and 40% Te p, 37% O p and 15% Te d at the conduction bottom.", "Band gap in r²SCAN itself, by our DFT code in the ground state: 3.50 eV, direct, at Γ."]}, "run_times": {"this_calculation": ["VASP, PBEsol-1/2 ground state and band-edge search, with the coarser runs that choose the correction (40 atoms, 12 k-points): 1.7 h on 16 vCPUs (AMD EPYC)."]}}